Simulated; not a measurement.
{"material": "amorphous SiO₂/largely crystalline HfO₂ with an oxide layer of 50% Li and 50% Sn, at 3.6×10¹⁴ cations/cm²", "family": "thinner and thicker dipole layers between amorphous silica and largely crystalline hafnia", "design": {"dopant": "Sn", "codopant": "Li", "share": 50, "cations": 4}, "added_cations_1e14_per_cm2": {"Li": 1.81, "Sn": 1.81}, "method": "Learned potentials made this structure. NEP89 quenched the two films, and PET-MAD relaxed them, and then, with every mass set to 25 u, melted the middle of the stack at 5000 K, held it at 3200 K for 4.5 ps, cooled it to 1400 K in 9 ps and then to 100 K, and relaxed it. r²SCAN at 500 eV (PAW, Γ point, dipole correction) then relaxed it for up to 12 steps, towards 0.12 eV/Å. Atoms tagged 0 stayed where the potentials put them, and those tagged 2 moved as one body. The undoped stacks' and crystalline oxides' values were calculated beforehand in the DFT code, with the same PAW files. A threshold shift is the vacuum step of a blank, which is the same stack with a layer of HfO₂, less this stack's. The blank's layer has as many cations as this one. What HSE06 adds to the blank is taken from a blank with eight. No cell was tested for whether bonds still join the silica to the hafnia.", "check_against_measurements": "At this dose the method failed its check. With La, Al and Y, mean shifts from the blank were 0.165 V off, where predicting no shift gives 0.166, though the three came out in the measured order. From the stack with no layer, which wasn't the check's zero, they were 0.05 V off. The measured values were interpolated or scaled from other doses, and the other elements and quantities are unchecked at this one. No measured shift was compared for Li. No measured shift was compared for Sn.", "limits": "There is no silicon channel, gate metal or fixed charge, and the layer was put at the interface by hand. The potentials have no explicit long-range electrostatics. PET-MAD's energies favour large dipoles more than r²SCAN's do, so it probably exaggerates differences between layers. The slab's free faces can set its gap. The melt's height is fixed by an assumed volume for each oxide, which the added thickness mostly repeats.", "note": "This is one small glass. Its step scatters from glass to glass by 0.6 to 1.2 V, depending on the layer, so only the mean of many is a prediction. A state's shares are as the DFT code divides it among the atoms, and another division would give other shares.", "zero_of_the_shifts": "The blank only adds HfO₂ to HfO₂, which should shift nothing, yet its vacuum step lies 0.21 ± 0.05 V from that of the stack with no layer, for an unknown cause. So the zero of these shifts is unsure by about that much, and those from the blank were mostly more negative than the measured ones.", "threshold_shift_of_all_cells_V": {"mean": -0.306, "standard_error": 0.077, "cells": 124, "mean_from_the_stack_with_no_layer": -0.094}, "r2SCAN": {"vacuum_step_hafnia_less_silica_eV": -0.949, "slab_gap_eV": 3.322, "highest_filled_state_shares": {"O": 0.95, "Si": 0.0, "Hf": 0.04, "Li": 0.0, "Sn": 0.0}, "lowest_empty_state_shares": {"O": 0.56, "Si": 0.01, "Hf": 0.11, "Li": 0.01, "Sn": 0.32}, "threshold_shift_V": -0.439, "largest_force_left_eV_per_angstrom": 0.105, "dopants": {"Li": {"effective_coordination_number": 2.81, "oxygen_bond_angstrom": 1.967, "share_of_its_oxygens_on_Si": 0.33, "share_of_its_oxygens_on_Hf": 1.0}, "Sn": {"effective_coordination_number": 5.03, "oxygen_bond_angstrom": 2.053, "share_of_its_oxygens_on_Si": 0.4, "share_of_its_oxygens_on_Hf": 0.9}}, "Si_O_Si_bridges": 43, "oxygens_on_one_Si": 10, "O_O_bonds": 0}, "structure_from_the_learned_potentials": {"cell_angstrom": [10.5, 10.5, 28.0], "elements": "O O Si O Si O O O O O Si Si O O O O O O O Si O O Si O O O O O Si O O O O Si O Si O Si O O Si O O O Si O O O Si O Si Si Si Si Si O O O O O O O O O Si Si Si Si O Si O Si O O O Hf O O O O O O O Hf Hf O O O O O Hf Hf O O O O O O Hf Hf O O Hf O Hf O O Hf Hf O Hf Hf O O Hf O Hf O O Hf O O O O O O Hf O Hf O O Hf O O O Hf O Hf Hf O O Hf Hf O Li Li O Sn O O O O Sn", "tags": "111011001000011111000100110010101011101010011011010000000011000001111111212212121112222111212211112111111221122112221222212122221122111211222112111111111", "positions_angstrom": [[4.1, 2.944, 11.344], [10.252, 4.782, 9.766], [2.144, 0.468, 9.711], [2.556, 7.418, 8.963], [4.013, 1.291, 11.556], [1.831, 5.464, 16.849], [2.048, 0.667, 8.136], [3.734, 3.728, 6.202], [1.61, 9.513, 10.12], [0.396, 8.59, 7.918], [4.088, 7.032, 8.612], [5.14, 9.681, 7.083], [4.251, 5.845, 7.525], [5.203, 0.327, 12.084], [9.638, 0.401, 12.197], [8.398, 4.522, 12.875], [0.124, 7.438, 10.11], [2.31, 3.93, 12.828], [7.866, 5.01, 7.813], [4.957, 4.532, 6.886], [5.914, 10.472, 8.285], [8.271, 0.002, 9.455], [1.022, 4.642, 8.776], [4.654, 8.32, 7.822], [7.431, 1.48, 11.396], [6.334, 8.987, 10.425], [7.579, 8.41, 8.114], [7.849, 2.363, 8.552], [10.452, 1.643, 11.506], [9.134, 9.117, 6.041], [0.217, 2.618, 12.76], [1.551, 3.405, 7.864], [7.201, 4.167, 10.255], [1.189, 8.236, 9.266], [7.318, 9.641, 12.748], [10.098, 6.088, 10.739], [5.009, 8.081, 12.3], [7.139, 3.821, 8.632], [3.737, 5.676, 11.856], [9.204, 5.132, 5.67], [3.072, 4.261, 11.397], [6.347, 9.361, 6.008], [3.873, 10.435, 6.41], [2.261, 4.558, 9.984], [5.935, 9.391, 11.936], [7.524, 7.031, 5.927], [6.255, 5.787, 12.105], [1.312, 1.464, 10.654], [2.306, 0.413, 6.552], [3.687, 0.687, 10.09], [7.704, 5.474, 6.264], [7.001, 9.549, 9.108], [0.225, 5.644, 6.058], [2.143, 3.384, 6.322], [7.676, 8.526, 6.488], [5.615, 3.677, 8.103], [6.231, 4.824, 5.858], [2.024, 1.841, 5.819], [4.979, 6.726, 9.915], [9.57, 2.263, 10.322], [0.423, 7.21, 5.602], [0.58, 5.734, 7.651], [1.295, 9.807, 5.886], [1.266, 4.502, 5.493], [0.193, 8.676, 6.326], [4.996, 6.625, 11.539], [7.592, 5.097, 11.539], [8.194, 1.546, 9.93], [8.531, 6.29, 10.991], [3.423, 1.78, 16.754], [7.909, 1.308, 14.125], [8.06, 0.608, 12.686], [9.005, 6.884, 20.672], [2.885, 0.96, 12.657], [7.256, 9.636, 22.446], [5.508, 8.347, 22.066], [3.874, 0.125, 18.934], [2.01, 4.364, 20.483], [10.104, 5.917, 14.702], [3.76, 1.954, 22.505], [7.103, 5.639, 18.785], [4.476, 2.598, 17.697], [2.149, 7.753, 15.829], [9.012, 3.105, 22.07], [0.257, 0.52, 20.972], [5.514, 4.355, 20.486], [0.261, 1.954, 22.499], [7.325, 0.346, 18.921], [0.376, 0.252, 18.821], [3.656, 2.352, 15.232], [9.006, 8.348, 22.065], [9.07, 9.898, 18.242], [3.753, 9.638, 22.44], [7.257, 7.196, 22.493], [3.04, 0.177, 16.675], [7.226, 3.176, 17.936], [3.616, 5.281, 18.796], [8.87, 5.958, 16.915], [7.257, 5.765, 20.966], [7.354, 1.915, 15.972], [5.128, 8.104, 17.228], [6.623, 3.618, 15.148], [5.706, 9.926, 18.12], [9.026, 0.84, 16.792], [2.121, 9.751, 18.348], [3.755, 7.198, 22.492], [3.757, 4.393, 22.438], [1.71, 4.244, 18.435], [0.091, 2.147, 16.43], [0.253, 9.639, 22.437], [3.756, 5.767, 20.966], [6.834, 6.893, 17.071], [5.187, 5.476, 16.831], [7.262, 1.952, 22.507], [3.758, 0.52, 20.978], [0.259, 4.394, 22.434], [3.476, 6.811, 17.13], [5.511, 9.606, 20.488], [2.008, 6.886, 20.668], [5.512, 3.102, 22.073], [2.01, 1.634, 20.684], [7.06, 6.577, 15.153], [5.507, 6.88, 20.676], [1.006, 0.846, 15.133], [2.005, 9.61, 20.482], [9.01, 4.359, 20.483], [2.01, 3.106, 22.068], [5.511, 1.631, 20.691], [2.054, 2.072, 14.01], [10.429, 3.104, 18.276], [9.008, 1.634, 20.686], [7.259, 0.517, 20.979], [9.006, 3.433, 16.086], [0.196, 5.542, 18.859], [2.742, 7.941, 18.491], [2.006, 8.35, 22.062], [0.917, 3.492, 15.053], [5.493, 4.16, 18.365], [0.257, 5.769, 20.961], [7.262, 4.392, 22.441], [9.002, 9.609, 20.486], [8.878, 4.389, 18.259], [8.101, 4.964, 14.88], [0.258, 7.198, 22.488], [2.081, 9.639, 15.293], [4.836, 3.916, 15.18], [7.557, 8.629, 17.737], [0.422, 4.568, 13.428], [2.022, 2.459, 17.328], [10.485, 8.562, 17.401], [0.504, 5.893, 12.042], [5.985, 0.594, 16.575], [0.346, 6.844, 16.41]]}, "structure_after_r2SCAN": {"cell_angstrom": [10.5, 10.5, 28.0], "elements": "O O Si O Si O O O O O Si Si O O O O O O O Si O O Si O O O O O Si O O O O Si O Si O Si O O Si O O O Si O O O Si O Si Si Si Si Si O O O O O O O O O Si Si Si Si O Si O Si O O O Hf O O O O O O O Hf Hf O O O O O Hf Hf O O O O O O Hf Hf O O Hf O Hf O O Hf Hf O Hf Hf O O Hf O Hf O O Hf O O O O O O Hf O Hf O O Hf O O O Hf O Hf Hf O O Hf Hf O Li Li O Sn O O O O Sn", "tags": "111011001000011111000100110010101011101010011011010000000011000001111111212212121112222111212211112111111221122112221222212122221122111211222112111111111", "positions_angstrom": [[3.968, 2.97, 11.477], [10.222, 4.774, 9.738], [2.1, 0.473, 9.717], [2.556, 7.418, 8.963], [3.884, 1.318, 11.656], [1.362, 5.439, 16.793], [2.048, 0.667, 8.136], [3.734, 3.728, 6.202], [1.62, 9.501, 10.128], [0.396, 8.59, 7.918], [4.088, 7.032, 8.612], [5.14, 9.681, 7.083], [4.251, 5.845, 7.525], [5.06, 0.312, 12.162], [9.5, 0.402, 12.194], [8.315, 4.498, 12.837], [0.119, 7.425, 10.094], [2.106, 4.0, 12.896], [7.866, 5.01, 7.813], [4.957, 4.532, 6.886], [5.914, 10.472, 8.285], [8.278, -0.01, 9.446], [1.022, 4.642, 8.776], [4.654, 8.32, 7.822], [7.287, 1.434, 11.338], [6.265, 9.038, 10.416], [7.579, 8.41, 8.114], [7.849, 2.363, 8.552], [10.336, 1.619, 11.486], [9.134, 9.117, 6.041], [0.077, 2.63, 12.699], [1.551, 3.405, 7.864], [7.142, 4.159, 10.244], [1.189, 8.236, 9.266], [7.214, 9.627, 12.744], [10.042, 6.087, 10.7], [4.929, 8.073, 12.286], [7.139, 3.821, 8.632], [3.657, 5.688, 11.91], [9.204, 5.132, 5.67], [2.937, 4.286, 11.494], [6.347, 9.361, 6.008], [3.873, 10.435, 6.41], [2.209, 4.57, 10.023], [5.829, 9.399, 11.933], [7.524, 7.031, 5.927], [6.202, 5.784, 12.099], [1.182, 1.419, 10.629], [2.306, 0.413, 6.552], [3.61, 0.759, 10.159], [7.704, 5.474, 6.264], [7.001, 9.549, 9.108], [0.225, 5.644, 6.058], [2.143, 3.384, 6.322], [7.676, 8.526, 6.488], [5.615, 3.677, 8.103], [6.231, 4.824, 5.858], [2.024, 1.841, 5.819], [4.944, 6.699, 9.931], [9.456, 2.291, 10.346], [0.423, 7.21, 5.602], [0.58, 5.734, 7.651], [1.295, 9.807, 5.886], [1.266, 4.502, 5.493], [0.193, 8.676, 6.326], [4.922, 6.609, 11.555], [7.531, 5.108, 11.5], [8.122, 1.528, 9.92], [8.466, 6.29, 10.93], [3.001, 1.744, 16.772], [7.68, 1.344, 14.068], [7.914, 0.612, 12.662], [8.499, 6.838, 20.594], [2.715, 0.992, 12.719], [6.749, 9.591, 22.367], [5.002, 8.302, 21.988], [3.379, 0.072, 18.864], [1.503, 4.318, 20.404], [9.742, 5.931, 14.662], [3.253, 1.908, 22.426], [6.621, 5.61, 18.7], [4.009, 2.529, 17.784], [1.686, 7.749, 15.796], [8.505, 3.06, 21.992], [-0.25, 0.474, 20.893], [5.007, 4.31, 20.407], [-0.245, 1.908, 22.421], [6.818, 0.31, 18.834], [-0.114, 0.225, 18.736], [3.292, 2.413, 15.303], [8.5, 8.303, 21.986], [8.572, 9.879, 18.17], [3.246, 9.592, 22.362], [6.75, 7.151, 22.414], [2.624, 0.141, 16.617], [6.742, 3.16, 17.806], [3.14, 5.254, 18.716], [8.404, 5.914, 16.824], [6.751, 5.719, 20.888], [6.932, 1.917, 15.886], [4.66, 8.069, 17.133], [6.244, 3.609, 15.0], [5.212, 9.914, 17.996], [8.572, 0.822, 16.718], [1.626, 9.693, 18.27], [3.248, 7.153, 22.414], [3.251, 4.348, 22.359], [1.241, 4.203, 18.367], [-0.336, 2.103, 16.358], [-0.254, 9.594, 22.358], [3.249, 5.722, 20.888], [6.364, 6.871, 16.976], [4.716, 5.417, 16.731], [6.755, 1.906, 22.428], [3.251, 0.474, 20.9], [-0.248, 4.349, 22.355], [3.012, 6.784, 17.069], [5.005, 9.561, 20.409], [1.502, 6.841, 20.59], [5.005, 3.057, 21.994], [1.504, 1.589, 20.605], [6.63, 6.532, 15.071], [5.0, 6.835, 20.597], [0.648, 0.855, 15.058], [1.498, 9.564, 20.404], [8.503, 4.314, 20.404], [1.504, 3.06, 21.99], [5.004, 1.585, 20.612], [1.769, 2.098, 14.02], [9.967, 3.074, 18.197], [8.502, 1.589, 20.608], [6.752, 0.472, 20.901], [8.586, 3.418, 16.033], [-0.291, 5.51, 18.771], [2.293, 7.898, 18.441], [1.5, 8.305, 21.983], [0.52, 3.479, 15.026], [5.017, 4.139, 18.304], [-0.25, 5.724, 20.882], [6.755, 4.347, 22.362], [8.495, 9.564, 20.407], [8.41, 4.346, 18.176], [7.737, 4.958, 14.817], [-0.249, 7.153, 22.41], [1.685, 9.621, 15.186], [4.465, 4.03, 15.144], [7.076, 8.619, 17.61], [0.101, 4.576, 13.407], [1.572, 2.4, 17.304], [10.022, 8.528, 17.373], [0.375, 5.903, 12.05], [5.535, 0.598, 16.461], [-0.102, 6.825, 16.386]]}, "run_times": ["melt and quench of 2 cells with the learned potential PET-MAD, 64 runs (153 atoms): 2,410 to 6,810 s each on 4 vCPUs (AMD EPYC, Intel Xeon).", "r²SCAN relaxation, 128 runs (153 atoms): 100 to 807 s each on 16 vCPUs (AMD EPYC, Intel Xeon).", "HSE06 single point, 4 runs (153 atoms): 536 to 932 s each on 16 vCPUs (AMD EPYC, Intel Xeon)."]}